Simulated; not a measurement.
{"formula": "LiF", "space_group": "Fm-3m", "property": "the elastic constants, and the bulk, shear and Young's moduli, in a hybrid", "method": {"name": "small strains in a hybrid, starting from the crystal as relaxed in r²SCAN0", "program": "dft", "run_in": "r²SCAN0", "as_run": ["The DFT code strained the relaxed crystal in r²SCAN0. Its stresses are corrected for a coarse k-mesh by runs of r²SCAN."], "in_general": "The crystal is strained slightly along each independent direction, in the hybrid that relaxed it and its own magnetic order. Each cell's atoms are relaxed on a coarse k-mesh, and r²SCAN's change of stress on a fine one corrects for that, except in a magnetic or correlated insulator, or where a strain nearly closes r²SCAN's gap. The moduli are Hill's means at 0 K. The DFT code relaxes the crystal and each strained cell's atoms, and gives the stresses. Our own scripts combine them and fit the constants."}, "notes": ["The DFT code strained the relaxed crystal in r²SCAN0. Its stresses are corrected for a coarse k-mesh by runs of r²SCAN."], "values": {"bulk_modulus_in_GPa": 82, "shear_modulus_in_GPa": 61, "Young's_modulus_in_GPa": 147}, "structure": {"cell": {"a": 3.957}, "sites": [["Li", "4a", 0, 0, 0], ["F", "4b", 0.5, 0.5, 0.5]], "relaxed_in": "r²SCAN0", "starting_structure": "a measured one from the Crystallography Open Database"}, "notes_on_the_results": {"notes": ["Elastic constants in GPa (atoms relaxed under strains of about 1%): C₁₁ = 147, C₁₂ = 49.2, C₄₄ = 70.9.", "A polycrystal, by Hill's mean: bulk modulus 81.9 GPa, shear modulus 61.2 GPa, Young's modulus 147 GPa, Poisson's ratio 0.20.", "Held at the hybrid's lattice and not its own, and with its atoms relaxed, r²SCAN gives a bulk modulus of 85.9 GPa and a shear modulus of 62.4 GPa."]}, "run_times": {"this_calculation": ["r²SCAN relaxation in a fixed cell for the elastic constants, 3 runs (2 atoms, 11×11×11 k-mesh, 1 step): 1 to 2 s each on 4 vCPUs (AMD EPYC), summing to 5 s.", "r²SCAN0 relaxation in a fixed cell for the elastic constants, 2 runs (2 atoms, 6×6×6 k-mesh, 1 step): 6 to 7 s each on 16 vCPUs (AMD EPYC).", "r²SCAN single point for the elastic constants, 4 runs (2 atoms): from 1 s (6×6×6 k-mesh) to 2 s (11×11×11 k-mesh) on 4 vCPUs (AMD EPYC), summing to 6 s.", "Together these used 4.2 vCPU-minutes."]}}